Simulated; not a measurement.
{"formula": "Ba2GaRuO6", "space_group": "Fm-3m", "property": "band gap and magnetic moments under pressure", "method": {"name": "r²SCAN, from cells of slightly less and more volume with the shape and atoms relaxed, at 0 K", "program": "dft", "known_error": "In our tests of r²SCAN on nine mostly stiff crystals without moments, the gap's dE/d ln V was on average 1.0 eV from the measured one and its dE/dP 7 meV per GPa, though a soft crystal's error per GPa can be many times that, and those tests say nothing of a magnet's slopes."}, "notes": ["The remaining notes are on the crystal's structure and ground state.", "r²SCAN can choose the wrong magnetic order, or give one to a crystal that really has none."], "caution": "Some of these results are doubtful; see the notes after them.", "structure": {"cell": {"a": 7.984}, "sites": [["Ba", "8c", 0.25, 0.25, 0.25], ["Ga", "4a", 0, 0, 0], ["Ru", "4b", 0.5, 0.5, 0.5], ["O", "24e", 0.2524, 0, 0]], "relaxed_in": "r²SCAN", "starting_structure": "a calculated one from the Alexandria database"}, "values": {"gap_slope_with_pressure_meV_per_GPa": -6.3, "gap_slope_with_log_volume_eV": 1.06, "least_direct_gap_slope_with_log_volume_eV": 0.77, "log_moment_slope_with_log_volume": 0.16, "hydrostatic_bulk_modulus_GPa": 167}, "ground_state": {"method": "r²SCAN", "program": "dft", "energy_above_hull_meV_per_atom": 8, "band_gap_eV": 0.97, "magnetic_order": "antiferromagnetic"}, "notes_on_the_results": {"notes": ["With 2% less and more volume (steps of 0.02 in ln V), and the shape and atoms relaxed, in the same magnetic order, the pressure changes by +3.51 and −3.19 GPa, which is a bulk modulus of 167 GPa.", "The r²SCAN gap changes by −22 meV when squeezed and by +21 meV when stretched, so dE/d ln V is 1.06 eV and dE/dP is −6.3 meV per GPa.", "The least direct gap changes by −19 meV when squeezed and by +12 meV when stretched, so its dE/d ln V is 0.77 eV and its dE/dP is −4.6 meV per GPa. The two sides differ, so that slope is rough.", "The integral of the spin density's size, which is 0.30 μB per atom, changes by −0.33% when squeezed and by +0.33% when stretched, so d ln m/d ln V is 0.16.", "A slope of under 1 eV in the volume is within the method's error, so even its sign is unsure.", "The remaining notes are on the crystal's structure and ground state.", "Without a U, the gap in r²SCAN of a compound with moments on an open d shell can be several times too narrow.", "The ground state leaves out spin–orbit coupling, which is strong on Ru, and can change or remove the moments, and with them the order and any gap."]}, "run_times": {"this_property": ["r²SCAN relaxation in a fixed cell, 5 runs (20 atoms, 150 k-points, spin-polarised): from 13 s (2 steps) to 25 s (4 steps) on 16 vCPUs (AMD EPYC), summing to 96 s.", "r²SCAN single point with band energies, 3 runs (20 atoms, 150 k-points, bands at 28 k-points, spin-polarised): 8 to 13 s each on 16 vCPUs (AMD EPYC), summing to 33 s.", "Together these used 34 vCPU-minutes."]}}